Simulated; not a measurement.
{"formula": "BaCaCdBr6", "space_group": "P-31c", "property": "effective masses", "method": {"name": "r²SCAN+rVV10 without spin–orbit coupling or phonons, as the bare bands' conductivity masses, averaged over each edge's carriers at 300 K", "program": "The DFT code and BoltzTraP2 26.3.1", "known_error": "We have no test on bands as narrow as its holes', whose masses depend strongly on the functional, and whose real carriers often hop as small polarons, while in our tests the electrons' masses of 12 semiconductors were 8% off HSE06's."}, "notes": ["A carrier's mass is the harmonic mean over directions.", "The distance to the next band is the least at one k-point, among the states within 0.1 eV of the edge.", "Coordinates of k are in the reciprocal axes of the conventional cell.", "The remaining notes are on the crystal's structure and ground state.", "The gap of a halide in r²SCAN+rVV10 is typically 25 to 35% too narrow, by our tests."], "values": {"electron_mass_mₑ": 0.57, "electron_masses_by_direction_mₑ": {"in the ab plane": 0.53, "along c": 0.67}, "electron_density_of_states_mass_mₑ": 0.53, "effective_density_of_conduction_states_at_300_K_per_cm3": 9.7e+18, "conduction_bottom_at": "Γ", "distance_to_the_next_conduction_band_eV": 0.25, "hole_mass_mₑ": 7.6, "hole_masses_by_direction_mₑ": {"in the ab plane": 12, "along c": 4.4}, "hole_density_of_states_mass_mₑ": 16, "effective_density_of_valence_states_at_300_K_per_cm3": 1.5e+21, "valence_top_at": "near k = (0.15, 0.15, 0.01)", "distance_to_the_next_valence_band_eV": 0.0}, "structure": {"cell": {"a": 7.269, "c": 13.702}, "sites": [["Ba", "2b", 0, 0, 0], ["Ca", "2c", "1/3", "2/3", 0.25], ["Cd", "2d", "2/3", "1/3", 0.25], ["Br", "12i", 0.0106, 0.3706, 0.6317]], "relaxed_in": "r²SCAN+rVV10", "starting_structure": "a calculated one from the Alexandria database"}, "ground_state": {"method": "r²SCAN+rVV10", "program": "dft", "energy_above_hull_meV_per_atom": 54, "magnetic_order": "none"}, "notes_on_the_results": {"notes": ["The valence band comes within 0.02 eV of its top at Γ too."]}, "run_times": {"this_property": ["r²SCAN+rVV10 single point with band energies, 6 runs (18 atoms, 32 k-points): from 5 s (bands at 17 k-points) to 76 s (bands at 320 k-points) on 16 vCPUs, summing to 3.5 min.", "r²SCAN+rVV10 single point with band energies (18 atoms, 32 k-points, bands at 1 k-point): 20 s on 4 vCPUs (Intel Xeon).", "BoltzTraP2, band interpolation and Boltzmann transport (18 atoms, 16 bands, 395 irreducible k-points): 13 s on 4 vCPUs (Intel Xeon).", "Together these used 58 vCPU-minutes."]}}